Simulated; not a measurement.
{"formula": "C13H11N3O2Os", "space_group": "P-1", "property": "Mössbauer parameters", "of": {"nucleus": "189Os"}, "method": {"name": "r²SCAN+rVV10", "program": "dft", "known_error": "These runs use's own PAW data, which differ from the ground state's."}, "notes": ["The parameters are for atoms at rest. Velocities are for the γ ray of 36.2 keV. The coupling is eQVzz, for the ground level's tabulated quadrupole moment Q of +860 mb (Stone, IAEA, INDC(NDS)-0833, 2021).", "The isomer shift is against a source of ¹⁸⁹Ir, from the density at the nucleus by a straight line that is fitted to the measured shifts of 5 sites. So few sites, none of them in an alloy, make the known error itself unsure, and three of them are complex ions, which we calculated in salts of our own choice. We haven't compared this nucleus's calculated couplings with measured ones.", "Spin–orbit coupling is left out, which can move the gradients at and beside Os. In our tests it moved some heavy elements' by next to nothing, and Bi's in Bi₂Se₃ by over half.", "The remaining notes are on the crystal's structure and ground state.", "In a crystal of molecules, the gap in r²SCAN+rVV10 was typically 35 to 45% narrower than by G₀W₀ in our tests."], "values": {"sites": {"Os": {"isomer_shift_mm_per_s": -0.18, "quadrupole_coupling_mm_per_s": 7.45, "Vzz_1e21_V_per_m2": 10.5, "asymmetry": 0.39, "Vzz_axis": "at 86° to its shortest bond (to C)"}}}, "structure": {"cell": {"a": 7.921, "b": 9.068, "c": 9.683, "alpha": 115.24, "beta": 96.84, "gamma": 103.94}, "sites": [["Os", "2i", 0.1625, 0.3091, 0.1298], ["C", "2i", 0.087, 0.4707, 0.2795], ["C", "2i", 0.1257, 0.8931, 0.2578], ["C", "2i", 0.1325, 0.986, 0.1721], ["C", "2i", 0.1637, 0.9763, 0.4196], ["C", "2i", 0.1798, 0.437, 0.023], ["C", "2i", 0.2042, 0.1552, 0.4987], ["C", "2i", 0.2051, 0.24, 0.4106], ["C", "2i", 0.2139, 0.9578, 0.9349], ["C", "2i", 0.2732, 0.8405, 0.8167], ["C", "2i", 0.3824, 0.1794, 0.8946], ["C", "2i", 0.3867, 0.8955, 0.739], ["C", "2i", 0.4337, 0.4562, 0.2618], ["C", "2i", 0.443, 0.0702, 0.7788], ["O", "2i", 0.0502, 0.5773, 0.3781], ["O", "2i", 0.2027, 0.5199, 0.9585], ["N", "2i", 0.1057, 0.8957, 0.0117], ["N", "2i", 0.1691, 0.1597, 0.251], ["N", "2i", 0.2677, 0.1267, 0.97], ["H", "2i", 0.0991, 0.7557, 0.1922], ["H", "2i", 0.163, 0.9036, 0.484], ["H", "2i", 0.2316, 0.2271, 0.6257], ["H", "2i", 0.2329, 0.7083, 0.7947], ["H", "2i", 0.2341, 0.3782, 0.4671], ["H", "2i", 0.4342, 0.805, 0.6504], ["H", "2i", 0.4247, 0.3158, 0.9303], ["H", "2i", 0.4594, 0.5953, 0.3161], ["H", "2i", 0.4683, 0.4263, 0.3576], ["H", "2i", 0.4671, 0.8794, 0.278], ["H", "2i", 0.4716, 0.5727, 0.8116]], "relaxed_in": "r²SCAN+rVV10", "starting_structure": "a measured one from the Crystallography Open Database"}, "ground_state": {"method": "r²SCAN+rVV10", "program": "dft", "energy_above_hull_meV_per_atom": 217, "magnetic_order": "none"}, "notes_on_the_results": {"notes": ["By Löwdin's projections in the DFT code, Os's d orbitals hold 6.61 electrons, and dxy + dx²−y² − (dxz + dyz)/2 − dz² is −0.20, with z along the axis of Vzz. These counts move charge from anions to cations, so they compare only between sites with like neighbours, and to about 0.03 electron. A positive imbalance makes Vzz more positive, but uneven p orbitals, which aren't counted, often outweigh it."]}, "run_times": {"this_property": ["r²SCAN+rVV10 single point with electric field gradients (60 atoms, 80 k-points): 1.8 min on 4 vCPUs (Intel Xeon).", "r²SCAN+rVV10 single point (60 atoms, 80 k-points): 40 s on 16 vCPUs (AMD EPYC).", "Together these used 18 vCPU-minutes."]}}